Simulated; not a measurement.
{"formula": "SrCu3O4", "space_group": "P4/mmm", "property": "magnetic moments under pressure", "method": {"name": "r²SCAN, from cells of slightly less and more volume with the shape and atoms relaxed, at 0 K", "program": "dft", "known_error": "In our tests of r²SCAN on three strongly magnetic metals, the net moment's fall with pressure was within 12% of the measured one in two of them, but three times too small in YFe₂, and in 29 crystals whose d ln m/d ln V was 1 or more, another meta-GGA found no magnetic order in half, and typically differed by a factor of two in the rest."}, "notes": ["The remaining notes are on the crystal's structure and ground state.", "Without a U, r²SCAN can turn an insulating oxide or halide with moments into a metal.", "r²SCAN can give a metal moments that are too large, or that the real one lacks, and can choose the wrong order."], "caution": "The crystal's structure or ground state is in some doubt; see the notes after the results.", "structure": {"cell": {"a": 5.461, "c": 3.56}, "sites": [["Sr", "1a", 0, 0, 0], ["Cu", "1d", 0.5, 0.5, 0.5], ["Cu", "2e", 0, 0.5, 0.5], ["O", "4k", 0.2509, 0.2509, 0.5]], "relaxed_in": "r²SCAN", "starting_structure": "a calculated one from the Open Quantum Materials Database"}, "values": {"log_moment_slope_with_log_volume": 0.03, "hydrostatic_bulk_modulus_GPa": 71.2}, "ground_state": {"method": "r²SCAN", "program": "dft", "energy_above_hull_meV_per_atom": 38, "magnetic_order": "antiferromagnetic", "kind_of_order_is_decided_in_this_method": false}, "notes_on_the_results": {"notes": ["With 2% less and more volume (steps of 0.02 in ln V), and the shape and atoms relaxed, in the same magnetic order, the pressure changes by +1.48 and −1.36 GPa, which is a bulk modulus of 71.2 GPa. Each 1% of volume changes a by 0.10% and c by 0.80%.", "The integral of the spin density's size, which is 0.28 μB per atom, changes by −0.09% when squeezed and by +0.04% when stretched, so d ln m/d ln V is 0.03.", "The remaining notes are on the crystal's structure and ground state.", "Another structure of this formula, one built by analogy in space group Cmmm, lies 11 meV per atom below the crystal.", "The magnetic order is undecided, since the lowest states are too close to rank with confidence."]}, "run_times": {"this_property": ["r²SCAN relaxation in a fixed cell, 6 runs (16 atoms, 420 k-points, spin-polarised): from 22 s (1 step) to 36 s (3 steps) on 16 vCPUs (AMD EPYC), summing to 2.8 min."]}}